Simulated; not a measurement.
{"step": "SiH3N(CH3)2* → N(CH3)2* + SiH3*", "covered_by": "N(CH3)2*, 5 in the cell, or 3.7 a nm²", "face": "Mo₃Si(110)", "about": "Part of a network of reactions for the thermal atomic layer deposition of Mo3Si on itself. The slab was cut from the crystal at rev-vdW-DF2's lattice (a = 4.891 Å), and is 6.7 Å thick, with its lowest 44% of atoms held and Si outermost. In rev-vdW-DF2 it had the lowest surface energy of 15 endings of 5 low-index faces that aren't polar, each in its smallest cell, at chemical potentials midway between those of the film's equilibria with its two neighbouring solids. In rev-vdW-DF2's tests of this slab with Cl, CO and an adatom, a finer k-mesh than the energies' moved an energy of adsorption by up to 0.008 eV (0.5%), a wider cell (where the site was the same) by 0.005 eV (0.3%), and more held layers by 0.05 eV (3.1%), where the percentages are of those energies' mean size.", "method": "Plane-wave PAW DFT in our DFT code. rev-vdW-DF2 made the structures and vibrations, from starts that learned potentials proposed, and r²SCAN+rVV10, optB88-vdW and RPBE are single points on those structures. optB88-vdW is close kin to rev-vdW-DF2, so their agreement shows little. RPBE has no dispersion, so it binds large fragments too weakly, to the slab and to each other. A star marks what is adsorbed. Energies are electronic, with no zero-point energy unless they say so. PET-MAD ran with D3 dispersion. The slab is Mo48Si24, with its lowest 32 atoms held, in a cell of 1.35 nm² by 22.5 Å, with a dipole correction. Its k-mesh is 2×2 shifted for structures and 3×3 shifted for energies, which are extrapolated from a Gaussian smearing of 0.2 eV. Each energy had a search for lower electronic states. rev-vdW-DF2's also tested for a magnet, and the other methods have spin only where it found one. In a bond or a structure the slab's atoms are marked (s) and the layer's (l), and z is from the slab's highest atom under the layer alone. Atoms count as bonded within 1.22 times the sum of their covalent radii plus 0.1 Å, and hollows of different stacking aren't told apart. Wavenumbers are with the slab held still, so by the reduced mass the stretch of a bond to one of its atoms is too low, by up to about half where that atom is much the lighter. The layer is held still too, so the stretch of a heavy atom's bond to one of its light atoms can be several times too low. The layer's copies are spectators, and whatever the equation names is added to them. Every structure has that same count, which stay whole on the slab but are arranged anew, and its energy is taken against the layer alone, as its own search arranged it, which needn't be the lowest way. What is added can squeeze the spectators into the rest of a small cell, which can cost more than on a wide face at this coverage. Only a metal atom that is added, bare or in a complex, may bond to spectators, and not if one of its ligands is their like. Any other bond to one counts as another species, and so as another step. Whether such a layer would form, or last at a process's temperature, isn't tested here. Each reactant and product is at its lowest found, in a cell of its own with the whole layer. But SiH3N(CH3)2* was sought by landing the free molecule, so a lower form may lie behind a barrier. A path may pass through such a form, and the values still count from the given one.", "the_layer_alone_in_rev-vdW-DF2": {"copies_by_their_bonds": {"N to 1 Mo and 1 Si": 3, "N to 1 Si": 2}}, "search": "The learned potential PET-MAD began 18 scans and 40 guesses with the bonds half made, tried tops in 64 further arrangements of the spectators, and refined the lowest. Another search began from a low pose of SiH3N(CH3)2* that DFT had relaxed. DFT tried only the lowest few paths, and a lower one may exist. Moves between sites, of the spectators too, are taken to be faster than the step.", "known_errors": ["Against 15 barriers of small molecules on Ru, Rh, Ir and NiAl, derived from measurements (three are those of functionals that match molecular beams, one of them RPBE), the mean absolute error was 0.41 eV (46% of the mean size) in rev-vdW-DF2, 0.50 (55%) in r²SCAN+rVV10, 0.35 (39%) in optB88-vdW and 0.16 (18%) in RPBE. On average rev-vdW-DF2 put the 7 from the gas 0.56 eV (77%) too low, the 5 splittings on the surface 0.29 eV (31%) too low and the 3 recombinations 0.28 eV (22%) too high. In rev-vdW-DF2, 29 differences between them of over 0.2 eV (0.87 on average) were 58% off, and 86% had the right sign. So rev-vdW-DF2 missed our pass mark (0.2 eV and 25%, with differences under 50% off and 85% right in sign). RPBE met it. Trends between faces are barely tested. No measured case had a halogen, a precursor or a large ligand, or was on Mo or a silicide.", "That check is of clean faces. Among spectators only two values were checked, water's binding among O on Ru and CO's barrier to burning among O on Rh (with 0.44 of a layer, against the measured 0.5), and the mean absolute error was 0.18 eV (20% of the mean size) in rev-vdW-DF2, 0.33 (37%) in r²SCAN+rVV10, 0.18 (21%) in optB88-vdW and 0.27 (30%) in RPBE. These are too few for a pass.", "A lower arrangement may exist. A fragment that is no step's reactant has seldom had such a start.", "Of 161 random states and tops on covered faces, a search twice as long from another seed found one lower by over 0.1 eV for 29 (18%), by 1.12 eV at most, and only a higher one for 25. It found one for 1 of the 2 that had none.", "In 14 random cases with no spin in the narrower cells, VASP's r²SCAN+rVV10 gave the saddles' heights over their two ends within 0.008 eV of this program's on average (1.0% of their mean size), and 0.04 eV at worst."], "outcome": "The top is a saddle that was converged on DFT's forces, with a negative curvature along its mode. DFT relaxations from its two sides gave the structures before and after it. Those could stop at 0.05 eV/Å, so either may be a shelf and no true minimum.", "top_above_the_reactants_eV": {"covered": {"rev-vdW-DF2": 1.39, "r²SCAN+rVV10": 1.31, "optB88-vdW": 1.46, "RPBE": 1.92, "range": "0.61 eV, 40% of their mean size (0.15 eV without RPBE)"}, "clean": {"rev-vdW-DF2": 1.54, "r²SCAN+rVV10": 1.66, "optB88-vdW": 1.52, "RPBE": 1.6}}, "top_above_the_free_molecule_eV": {"covered": {"rev-vdW-DF2": 0.09, "r²SCAN+rVV10": -0.23, "optB88-vdW": 0.09, "RPBE": 1.73, "range": "1.96 eV, 366% of their mean size (0.32 eV without RPBE)", "signs": "differ"}, "clean": {"rev-vdW-DF2": -0.73, "r²SCAN+rVV10": -0.8, "optB88-vdW": -0.57, "RPBE": 0.49}}, "rise_of_the_top_from_the_clean_face_eV": {"rev-vdW-DF2": 0.82, "r²SCAN+rVV10": 0.57, "optB88-vdW": 0.66, "RPBE": 1.24, "range": "0.67 eV, 81% of their mean size (0.25 eV without RPBE)", "signs": "agree"}, "rates": {"about": "By transition-state theory, at kT/h over the highest in free energy of the top and the two sides, with no tunnelling, diffusion or count of equivalent paths. Where two fragments meet, a constant is per site, and is to be multiplied by both coverages. The adsorbate's atoms vibrate harmonically on a rigid slab, with imaginary modes and those under 50 cm⁻¹ raised to that, which understates the entropy of what is loosely bound. They leave out the layer's own vibrations and the entropy of its arrangements. The products apart have no energy here, so no rise to them is counted.", "°C": [200, 300, 400], "forward": {"rev-vdW-DF2_zero_point_change_to_the_top_eV": -0.02, "rev-vdW-DF2_prefactor_over_the_top_at_300_°C_per_s": "6.5e+11", "log10_rate_constant_per_s": {"rev-vdW-DF2": [-2.7, -0.2, 1.6], "r²SCAN+rVV10": [-1.9, 0.5, 2.2], "optB88-vdW": [-3.5, -0.8, 1.1], "RPBE": [-8.4, -4.9, -2.4], "range": [6.5, 5.4, 4.6], "range_without_RPBE": [1.6, 1.3, 1.1]}}, "from_the_gas": {"about": "Of an ideal gas that is trapped at every collision, and then either leaves or takes this step, on 15 sites a nm². It assumes a free way to where the path begins, which may be a ready hole in the layer, so the real chance may be orders of magnitude lower.", "collisions_per_site_and_s_at_10_Pa": [9300.0, 8500.0, 7800.0], "log10_chance_per_collision_if_the_way_in_is_free": {"rev-vdW-DF2": [-8.1, -7.9, -7.7], "r²SCAN+rVV10": [-4.7, -5.0, -5.3], "optB88-vdW": [-8.1, -7.9, -7.7], "RPBE": [-25.6, -22.3, -20.0], "range": [20.9, 17.3, 14.7], "range_without_RPBE": [3.4, 2.9, 2.4]}}}, "in_rev-vdW-DF2": {"apart": {"SiH3N(CH3)2*": "Si to 2 Mo and 2 Si; H to 1 Mo (×2)", "SiH3*": "Si to 2 Mo and 2 Si; H to 1 Mo"}, "along_the_path": {"before": {"eV_against_the_top_on_the_structures_mesh": -1.32, "parting_N5–Si10_Å": 1.77, "bonded": "Si to 2 Mo and 2 Si; H to 1 Mo (×2)"}, "top": {"eV_against_the_top_on_the_structures_mesh": 0.0, "parting_N5–Si10_Å": 2.75, "bonded": "H to 1 Mo (×3); N to 1 Si; Si to 2 Mo and 2 Si"}, "after": {"eV_against_the_top_on_the_structures_mesh": -0.13, "parting_N5–Si10_Å": 3.29, "bonded": "C to 1 Mo; N to 1 Si; Si to 2 Mo and 1 Si; H to 1 Mo (×2)"}}, "at_the_top": {"bonds_to_the_slab_Å": {"H4–Mo(s)": [2.11], "N5–Si(s)": [1.82], "Si10–Si(s)": [2.31, 2.86], "Si10–Mo(s)": [2.48, 2.53], "H12–Mo(s)": [1.8], "H13–Mo(s)": [1.83]}, "own_bonds_Å": {"C1–N5": 1.45, "N5–C6": 1.46, "Si10–H11": 1.49, "Si10–H12": 1.74, "Si10–H13": 1.7}, "bader_charge_e": -1.05, "bader_charges_e": {"C1": 0.29, "N5": -1.39, "C6": 0.35, "Si10": 1.32}, "work_function_eV": {"the_layer_alone": 3.42, "with_it": 3.56}, "wavenumbers_cm-1": "75i 145 164 205 230 259 275 281 377 399 417 518 549 560 611 687 916 1011 1026 1083 1110 1133 1156 1209 1332 1393 1424 1434 1461 1470 1514 1638 2162 2535 2876 2901 2915 2961 3069", "to_the_nearest_spectators_Å": ["H2–H(l) 1.91", "H9–H(l) 2.02", "H9–H(l) 2.10"], "structure_Å": "C1 0.00 0.00 1.94; H2 -0.39 -0.21 2.95; H3 0.08 1.09 1.81; H4 -0.83 -0.42 1.29; N5 1.25 -0.70 1.75; C6 1.89 -0.96 3.03; H7 1.19 -1.53 3.68; H8 2.80 -1.56 2.92; H9 2.14 -0.03 3.57; Si10 1.56 -3.38 1.20; H11 1.58 -3.59 2.67; H12 3.24 -2.93 1.13; H13 -0.11 -3.05 1.10; Mo(s) -0.80 -0.02 -0.78; Si(s) 1.66 -0.79 -0.02; Mo(s) 0.01 -3.09 -0.73; Mo(s) 3.19 -2.80 -0.66; Si(s) 1.66 -5.19 -0.23; H(l) -1.95 0.86 3.24; H(l) 4.05 0.23 2.96; H(l) 2.35 2.05 3.31"}}, "doubts": ["The barrier to getting through the layer from the gas has no estimate here, and may be what limits this step."], "run_times": ["a search for a fragment's layers with the learned potential PET-MAD (162 atoms): 3,865 s on 16 vCPUs (AMD EPYC).", "anneals by molecular dynamics, and relaxations with a learned potential, and not DFT (117 atoms): 123 s on one shared H100.", "relaxations with a learned potential, and not DFT (117 atoms): 2 s on one shared H100.", "rev-vdW-DF2 relaxation of a slab in our DFT code, 5 runs (117 atoms): 153 to 324 s each on 16 vCPUs (AMD EPYC, Intel Xeon).", "rev-vdW-DF2 single point on a slab in our DFT code, with a search for lower electronic states, 4 runs (117 to 130 atoms): 31 to 498 s each on 16 vCPUs (AMD EPYC, Intel Xeon).", "a search for a fragment's poses with the learned potential PET-MAD (85 atoms): 787 s on 16 vCPUs (AMD EPYC).", "a search for a step's saddles with the learned potential PET-MAD, 3 runs (85 to 130 atoms): 1,164 to 3,034 s each on 16 vCPUs (AMD EPYC).", "a search for a fragment's poses among spectators with the learned potential PET-MAD (130 atoms): 1,542 s on 16 vCPUs (Intel Xeon).", "rev-vdW-DF2 search for a saddle and its ends in our DFT code, with the learned potential PET-MAD choosing the steps, 2 runs (130 atoms): 1,455 to 2,352 s each on 16 vCPUs (AMD EPYC, Intel Xeon).", "r²SCAN+rVV10 single point on a slab in our DFT code, with a search for lower electronic states, 2 runs (117 to 130 atoms): 471 to 651 s each on 16 vCPUs (Intel Xeon).", "optB88-vdW single point on a slab in our DFT code, with a search for lower electronic states, 2 runs (117 to 130 atoms): 50 to 140 s each on 16 vCPUs (AMD EPYC, Intel Xeon).", "RPBE single point on a slab in our DFT code, with a search for lower electronic states, 2 runs (117 to 130 atoms): 68 to 77 s each on 16 vCPUs (Intel Xeon).", "rev-vdW-DF2 force constants of an adsorbate by finite differences in our DFT code, 3 runs (130 atoms): 552 to 1,102 s each on 16 vCPUs (Intel Xeon)."]}